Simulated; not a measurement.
{"formula": "In2CrF6", "space_group": "C2/m", "property": "magnetic moments under pressure", "method": {"name": "r²SCAN+U+rVV10 (U = 1 eV on Cr), from cells of slightly less and more volume with the shape and atoms relaxed, at 0 K", "program": "dft", "known_error": "In our tests of r²SCAN on three strongly magnetic metals, the net moment's fall with pressure was within 12% of the measured one in two of them, but three times too small in YFe₂, and in 29 crystals whose d ln m/d ln V was 1 or more, another meta-GGA found no magnetic order in half, and typically differed by a factor of two in the rest."}, "notes": ["The remaining notes are on the crystal's structure and ground state.", "r²SCAN+U+rVV10 can choose the wrong magnetic order, or give one to a crystal that really has none."], "caution": "Some of these results are doubtful; see the notes after them.", "structure": {"cell": {"a": 9.13, "b": 5.15, "c": 5.487, "beta": 90.73}, "sites": [["In", "4i", 0.3069, 0, 0.6107], ["Cr", "2a", 0, 0, 0], ["F", "4i", 0.208, 0, 0.9647], ["F", "8j", 0.0166, 0.255, 0.2501]], "relaxed_in": "r²SCAN+U+rVV10 (U = 1 eV on Cr)", "starting_structure": "a calculated one from the Alexandria database"}, "values": {"log_moment_slope_with_log_volume": null, "hydrostatic_bulk_modulus_GPa": null}, "ground_state": {"method": "r²SCAN+U+rVV10", "program": "dft", "energy_above_hull_meV_per_atom": 49, "magnetic_order": "antiferromagnetic"}, "notes_on_the_results": {"notes": ["Under pressure the cell has a strain that costs next to nothing, so no slope is given.", "Its elastic constants didn't settle whether the structure is mechanically stable, and these results are for it with its symmetry kept.", "The remaining notes are on the crystal's structure and ground state.", "The crystal comes out as a metal with its U, which suits insulators: a U favours moments, and an order of charges or orbitals that would open a gap can be missed."]}, "run_times": {"this_property": ["r²SCAN+U+rVV10 relaxation in a fixed cell, 7 runs (18 atoms, 150 k-points, spin-polarised): from 73 s to 2.5 min (both of those: 7 steps) on 16 vCPUs (Intel Xeon), summing to 12 min."]}}